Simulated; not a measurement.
{"formula": "C6H20N3O8P", "space_group": "P2_1", "property": "electric field gradients and quadrupole couplings", "method": {"name": "r²SCAN+rVV10", "program": "dft", "known_error": "In our tests on 74 crystals, 83 quadrupole couplings of various elements lay typically 10% from the measured ones, and within 25% four times in five, though small ones can be far off."}, "notes": ["The gradients are for atoms at rest. Vzz is the tensor's principal value of largest size. A coupling is the size of eQVzz/h, for the isotope's tabulated quadrupole moment Q (Stone, IAEA, INDC(NDS)-0833, 2021). A site's number counts its element's sites in the structure's order.", "Our tests had no ²H, and no ¹⁴N in a molecule. Where water or a CH₃, NH₃ or NH₄ group turns, a measured coupling is an average, and can be far smaller.", "The remaining notes are on the crystal's structure and ground state.", "In a crystal of molecules, the gap in r²SCAN+rVV10 was typically 35 to 45% narrower than by G₀W₀ in our tests."], "caution": "Some of these results are doubtful; see the notes after them.", "values": {"sites": {"C1": {"Vzz_1e21_V_per_m2": -2.12, "asymmetry": 0.65}, "C2": {"Vzz_1e21_V_per_m2": -2.28, "asymmetry": 0.26}, "C3": {"Vzz_1e21_V_per_m2": 1.04, "asymmetry": 0.86}, "C4": {"Vzz_1e21_V_per_m2": 3.16, "asymmetry": 0.35}, "C5": {"Vzz_1e21_V_per_m2": -2.05, "asymmetry": 0.11}, "C6": {"Vzz_1e21_V_per_m2": 4.22, "asymmetry": 0.23}, "H1": {"Vzz_1e21_V_per_m2": 2.66, "asymmetry": 0.04, "isotope": "2H", "quadrupole_coupling_size_MHz": 0.184, "highest_NQR_line_MHz": 0.14}, "H2": {"Vzz_1e21_V_per_m2": 2.69, "asymmetry": 0.06, "isotope": "2H", "quadrupole_coupling_size_MHz": 0.186, "highest_NQR_line_MHz": 0.142}, "H3": {"Vzz_1e21_V_per_m2": 3.33, "asymmetry": 0.14, "isotope": "2H", "quadrupole_coupling_size_MHz": 0.23, "highest_NQR_line_MHz": 0.181}, "H4": {"Vzz_1e21_V_per_m2": 2.87, "asymmetry": 0.12, "isotope": "2H", "quadrupole_coupling_size_MHz": 0.198, "highest_NQR_line_MHz": 0.155}, "H5": {"Vzz_1e21_V_per_m2": 1.7, "asymmetry": 0.21, "isotope": "2H", "quadrupole_coupling_size_MHz": 0.117, "highest_NQR_line_MHz": 0.094}, "H6": {"Vzz_1e21_V_per_m2": 3.78, "asymmetry": 0.11, "isotope": "2H", "quadrupole_coupling_size_MHz": 0.261, "highest_NQR_line_MHz": 0.203}, "H7": {"Vzz_1e21_V_per_m2": 2.64, "asymmetry": 0.08, "isotope": "2H", "quadrupole_coupling_size_MHz": 0.182, "highest_NQR_line_MHz": 0.14}, "H8": {"Vzz_1e21_V_per_m2": 2.63, "asymmetry": 0.08, "isotope": "2H", "quadrupole_coupling_size_MHz": 0.182, "highest_NQR_line_MHz": 0.14}, "H9": {"Vzz_1e21_V_per_m2": 2.49, "asymmetry": 0.13, "isotope": "2H", "quadrupole_coupling_size_MHz": 0.172, "highest_NQR_line_MHz": 0.135}, "H10": {"Vzz_1e21_V_per_m2": 2.08, "asymmetry": 0.09, "isotope": "2H", "quadrupole_coupling_size_MHz": 0.144, "highest_NQR_line_MHz": 0.111}, "H11": {"Vzz_1e21_V_per_m2": 2.36, "asymmetry": 0.06, "isotope": "2H", "quadrupole_coupling_size_MHz": 0.163, "highest_NQR_line_MHz": 0.125}, "H12": {"Vzz_1e21_V_per_m2": 2.85, "asymmetry": 0.09, "isotope": "2H", "quadrupole_coupling_size_MHz": 0.197, "highest_NQR_line_MHz": 0.152}, "H13": {"Vzz_1e21_V_per_m2": 2.55, "asymmetry": 0.06, "isotope": "2H", "quadrupole_coupling_size_MHz": 0.176, "highest_NQR_line_MHz": 0.135}, "H14": {"Vzz_1e21_V_per_m2": 2.3, "asymmetry": 0.06, "isotope": "2H", "quadrupole_coupling_size_MHz": 0.159, "highest_NQR_line_MHz": 0.122}, "H15": {"Vzz_1e21_V_per_m2": 3.15, "asymmetry": 0.13, "isotope": "2H", "quadrupole_coupling_size_MHz": 0.217, "highest_NQR_line_MHz": 0.17}, "H16": {"Vzz_1e21_V_per_m2": 3.12, "asymmetry": 0.11, "isotope": "2H", "quadrupole_coupling_size_MHz": 0.215, "highest_NQR_line_MHz": 0.167}, "H17": {"Vzz_1e21_V_per_m2": 3.84, "asymmetry": 0.13, "isotope": "2H", "quadrupole_coupling_size_MHz": 0.265, "highest_NQR_line_MHz": 0.207}, "H18": {"Vzz_1e21_V_per_m2": 3.45, "asymmetry": 0.13, "isotope": "2H", "quadrupole_coupling_size_MHz": 0.239, "highest_NQR_line_MHz": 0.187}, "H19": {"Vzz_1e21_V_per_m2": 3.23, "asymmetry": 0.13, "isotope": "2H", "quadrupole_coupling_size_MHz": 0.223, "highest_NQR_line_MHz": 0.175}, "H20": {"Vzz_1e21_V_per_m2": 3.36, "asymmetry": 0.12, "isotope": "2H", "quadrupole_coupling_size_MHz": 0.232, "highest_NQR_line_MHz": 0.181}, "P": {"Vzz_1e21_V_per_m2": 4.54, "asymmetry": 0.26}, "O1": {"Vzz_1e21_V_per_m2": 8.21, "asymmetry": 0.07, "isotope": "17O", "quadrupole_coupling_size_MHz": 5.08, "highest_NQR_line_MHz": 1.52}, "O2": {"Vzz_1e21_V_per_m2": -13.2, "asymmetry": 0.86, "isotope": "17O", "quadrupole_coupling_size_MHz": 8.16, "highest_NQR_line_MHz": 2.21}, "O3": {"Vzz_1e21_V_per_m2": 16.1, "asymmetry": 0.7, "isotope": "17O", "quadrupole_coupling_size_MHz": 9.95, "highest_NQR_line_MHz": 2.76}, "O4": {"Vzz_1e21_V_per_m2": 8.21, "asymmetry": 0.31, "isotope": "17O", "quadrupole_coupling_size_MHz": 5.08, "highest_NQR_line_MHz": 1.5}, "O5": {"Vzz_1e21_V_per_m2": -12.0, "asymmetry": 0.84, "isotope": "17O", "quadrupole_coupling_size_MHz": 7.44, "highest_NQR_line_MHz": 2.02}, "O6": {"Vzz_1e21_V_per_m2": 8.14, "asymmetry": 0.18, "isotope": "17O", "quadrupole_coupling_size_MHz": 5.04, "highest_NQR_line_MHz": 1.5}, "O7": {"Vzz_1e21_V_per_m2": -13.8, "asymmetry": 0.79, "isotope": "17O", "quadrupole_coupling_size_MHz": 8.52, "highest_NQR_line_MHz": 2.33}, "O8": {"Vzz_1e21_V_per_m2": -13.1, "asymmetry": 0.82, "isotope": "17O", "quadrupole_coupling_size_MHz": 8.13, "highest_NQR_line_MHz": 2.22}, "N1": {"Vzz_1e21_V_per_m2": 3.32, "asymmetry": 0.27, "Vzz_axis": "at 89° to the line to its nearest atom, an H", "isotope": "14N", "quadrupole_coupling_size_MHz": 1.64, "highest_NQR_line_MHz": 1.34}, "N2": {"Vzz_1e21_V_per_m2": 3.21, "asymmetry": 0.88, "Vzz_axis": "at 88° to the line to its nearest atom, an H", "isotope": "14N", "quadrupole_coupling_size_MHz": 1.58, "highest_NQR_line_MHz": 1.54}, "N3": {"Vzz_1e21_V_per_m2": 3.18, "asymmetry": 0.09, "Vzz_axis": "towards a neighbouring C", "isotope": "14N", "quadrupole_coupling_size_MHz": 1.57, "highest_NQR_line_MHz": 1.21}}}, "structure": {"cell": {"a": 9.177, "b": 7.524, "c": 9.277, "beta": 104.66}, "sites": [["C", "2a", 0.0142, 0, 0.4259], ["C", "2a", 0.0485, 0.0084, 0.291], ["C", "2a", 0.041, 0.4769, 0.864], ["C", "2a", 0.2098, 0.4689, 0.8778], ["C", "2a", 0.2522, 0.0777, 0.4671], ["C", "2a", 0.2774, 0.6424, 0.8429], ["H", "2a", 0.0041, 0.3516, 0.9037], ["H", "2a", 0.0175, 0.5821, 0.9365], ["H", "2a", 0.0537, 0.56, 0.2215], ["H", "2a", 0.0903, 0.4717, 0.5457], ["H", "2a", 0.1498, 0.0465, 0.6497], ["H", "2a", 0.2129, 0.5609, 0.3387], ["H", "2a", 0.2178, 0.69, 0.7322], ["H", "2a", 0.2348, 0.3659, 0.8045], ["H", "2a", 0.2554, 0.0681, 0.2384], ["H", "2a", 0.2399, 0.4864, 0.1103], ["H", "2a", 0.2815, 0.2823, 0.0514], ["H", "2a", 0.3654, 0.1171, 0.5222], ["H", "2a", 0.3962, 0.6227, 0.8452], ["H", "2a", 0.401, 0.4503, 0.0594], ["H", "2a", 0.3881, 0.4421, 0.6034], ["H", "2a", 0.402, 0.6389, 0.557], ["H", "2a", 0.4321, 0.8641, 0.1968], ["H", "2a", 0.4416, 0.3969, 0.4062], ["H", "2a", 0.4644, 0.195, 0.7875], ["H", "2a", 0.4704, 0.8728, 0.7171], ["P", "2a", 0.2815, 0.9757, 0.923], ["O", "2a", 0.1381, 0.0394, 0.8138], ["O", "2a", 0.1613, 0.5857, 0.2356], ["O", "2a", 0.2656, 0.7669, 0.9553], ["O", "2a", 0.3089, 0.0566, 0.0773], ["O", "2a", 0.3494, 0.5266, 0.5213], ["O", "2a", 0.4156, 0.9961, 0.8543], ["O", "2a", 0.4879, 0.2999, 0.7341], ["O", "2a", 0.4838, 0.3073, 0.3517], ["N", "2a", 0.1426, 0.0437, 0.5331], ["N", "2a", 0.1975, 0.0575, 0.3208], ["N", "2a", 0.2866, 0.4187, 0.0334]], "relaxed_in": "r²SCAN+rVV10", "starting_structure": "a measured one from the Crystallography Open Database"}, "ground_state": {"method": "r²SCAN+rVV10", "program": "dft", "energy_above_hull_meV_per_atom": 103, "magnetic_order": "none"}, "notes_on_the_results": {"notes": ["By Löwdin's projections, N1's p orbital along the axis of Vzz holds 1.17 electrons, and the two across it 1.39 each on average; N2's p orbital along the axis of Vzz holds 1.18 electrons, and the two across it 1.39 each on average; N3's p orbital along the axis of Vzz holds 1.25 electrons, and the two across it 1.43 each on average. These counts move charge from anions to cations, so they compare only between sites with like neighbours, and to about 0.03 electron. In our tests such counts followed large changes of a gradient, but not always those of about 10%.", "Where the asymmetry is near 1, Vzz's sign and axis say little."]}, "run_times": {"this_property": ["r²SCAN+rVV10 single point with electric field gradients (76 atoms, 64 k-points): 25 s on 16 vCPUs (AMD EPYC).", "r²SCAN+rVV10 single point (76 atoms, 64 k-points): 34 s on 16 vCPUs (AMD EPYC).", "Together these used 16 vCPU-minutes."]}}